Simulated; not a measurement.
{"formula": "C12H12N4S2", "space_group": "P2_1/c", "property": "electric field gradients and quadrupole couplings", "method": {"name": "r²SCAN+rVV10", "program": "dft", "known_error": "In our tests on 74 crystals, 83 quadrupole couplings of various elements lay typically 10% from the measured ones, and within 25% four times in five, though small ones can be far off."}, "notes": ["The gradients are for atoms at rest. Vzz is the tensor's principal value of largest size. A coupling is the size of eQVzz/h, for the isotope's tabulated quadrupole moment Q (Stone, IAEA, INDC(NDS)-0833, 2021). A site's number counts its element's sites in the structure's order.", "Our tests had no ²H, and no ¹⁴N in a molecule. Where water or a CH₃, NH₃ or NH₄ group turns, a measured coupling is an average, and can be far smaller.", "The remaining notes are on the crystal's structure and ground state.", "In a crystal of molecules, the gap in r²SCAN+rVV10 was typically 35 to 45% narrower than by G₀W₀ in our tests."], "caution": "Some of these results are doubtful; see the notes after them.", "values": {"sites": {"C1": {"Vzz_1e21_V_per_m2": 2.64, "asymmetry": 0.59}, "C2": {"Vzz_1e21_V_per_m2": 2.93, "asymmetry": 0.27}, "C3": {"Vzz_1e21_V_per_m2": 2.02, "asymmetry": 0.26}, "C4": {"Vzz_1e21_V_per_m2": 3.73, "asymmetry": 0.51}, "C5": {"Vzz_1e21_V_per_m2": 2.77, "asymmetry": 0.05}, "C6": {"Vzz_1e21_V_per_m2": 3.72, "asymmetry": 0.52}, "H1": {"Vzz_1e21_V_per_m2": 2.78, "asymmetry": 0.05, "isotope": "2H", "quadrupole_coupling_size_MHz": 0.192, "highest_NQR_line_MHz": 0.147}, "H2": {"Vzz_1e21_V_per_m2": 2.78, "asymmetry": 0.05, "isotope": "2H", "quadrupole_coupling_size_MHz": 0.192, "highest_NQR_line_MHz": 0.147}, "H3": {"Vzz_1e21_V_per_m2": 2.71, "asymmetry": 0.04, "isotope": "2H", "quadrupole_coupling_size_MHz": 0.187, "highest_NQR_line_MHz": 0.142}, "H4": {"Vzz_1e21_V_per_m2": 2.76, "asymmetry": 0.08, "isotope": "2H", "quadrupole_coupling_size_MHz": 0.191, "highest_NQR_line_MHz": 0.147}, "H5": {"Vzz_1e21_V_per_m2": 2.79, "asymmetry": 0.07, "isotope": "2H", "quadrupole_coupling_size_MHz": 0.193, "highest_NQR_line_MHz": 0.148}, "H6": {"Vzz_1e21_V_per_m2": 2.73, "asymmetry": 0.05, "isotope": "2H", "quadrupole_coupling_size_MHz": 0.189, "highest_NQR_line_MHz": 0.144}, "N1": {"Vzz_1e21_V_per_m2": -9.04, "asymmetry": 0.13, "Vzz_axis": "at 57° to its shortest bond (to C)", "isotope": "14N", "quadrupole_coupling_size_MHz": 4.47, "highest_NQR_line_MHz": 3.5}, "N2": {"Vzz_1e21_V_per_m2": -9.12, "asymmetry": 0.1, "Vzz_axis": "at 57° to its shortest bond (to C)", "isotope": "14N", "quadrupole_coupling_size_MHz": 4.51, "highest_NQR_line_MHz": 3.5}, "S": {"Vzz_1e21_V_per_m2": -21.3, "asymmetry": 0.84, "isotope": "33S", "quadrupole_coupling_size_MHz": 35.8, "highest_NQR_line_MHz": 19.9}}}, "structure": {"cell": {"a": 7.503, "b": 9.551, "c": 9.649, "beta": 117.94}, "sites": [["C", "4e", 0.0554, 0.0147, 0.4644], ["C", "4e", 0.2458, 0.5595, 0.9998], ["C", "4e", 0.2472, 0.5348, 0.7135], ["C", "4e", 0.2591, 0.0087, -0.0126], ["C", "4e", 0.2813, 0.151, 0.0208], ["C", "4e", 0.285, 0.1906, 0.1602], ["H", "4e", 0.0096, 0.0976, 0.3772], ["H", "4e", 0.2549, 0.5321, 0.3807], ["H", "4e", 0.2855, 0.6365, 0.0932], ["H", "4e", 0.2937, 0.2274, 0.9429], ["H", "4e", 0.3025, 0.2003, 0.6963], ["H", "4e", 0.3709, 0.0132, 0.5302], ["N", "4e", 0.2426, 0.5857, 0.5824], ["N", "4e", 0.2672, 0.0991, 0.2574], ["S", "4e", 0.2281, 0.6637, 0.8354]], "relaxed_in": "r²SCAN+rVV10", "starting_structure": "a measured one from the Crystallography Open Database"}, "ground_state": {"method": "r²SCAN+rVV10", "program": "dft", "energy_above_hull_meV_per_atom": 248, "magnetic_order": "none"}, "notes_on_the_results": {"notes": ["By Löwdin's projections, N1's p orbital along the axis of Vzz holds 1.62 electrons, and the two across it 1.15 each on average; N2's p orbital along the axis of Vzz holds 1.61 electrons, and the two across it 1.16 each on average. These counts move charge from anions to cations, so they compare only between sites with like neighbours, and to about 0.03 electron. In our tests such counts followed large changes of a gradient, but not always those of about 10%.", "Where the asymmetry is near 1, Vzz's sign and axis say little.", "The remaining notes are on the crystal's structure and ground state.", "Its volume ends 7% smaller than in the measured structure from which it began. The calculation leaves out thermal and zero-point expansion.", "Another structure of this formula, a measured one (COD 4510572) in space group P2_1/c too, made of separate C₆H₆N₂S molecules, lies 61 meV per atom below the crystal."]}, "run_times": {"this_property": ["r²SCAN+rVV10 single point with electric field gradients (60 atoms, 72 k-points): 19 s on 16 vCPUs (Intel Xeon).", "r²SCAN+rVV10 single point (60 atoms, 72 k-points): 43 s on 16 vCPUs (Intel Xeon).", "Together these used 17 vCPU-minutes."]}}